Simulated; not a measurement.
{"case": "Sb in place of Ge or Si at the interface of Ge on Si(111)", "method": "The results below are calculated by density functional theory, and not measured. Each follows the name of its functional. The learned potential PET-MAD relaxed 137 starting structures. From its lowest and displacements of the best, r²SCAN in our DFT code (PAW, 500 eV, Gaussian smearing of 0.1 eV) relaxed 20 to 0.02 eV/Å on a shifted 3×3 k-mesh, and gave the listed sites' values on 9×9. The cell keeps the clean superlattice's size. HSE06, also in our DFT code, ran on the whole cell at r²SCAN's structures. Its value is its difference from r²SCAN on 3×3, added to r²SCAN's. Taking that on 2×2 instead moves the energies and shifts that are given by up to 0.01 eV. Band edges are the bulk crystal's in the same functional, placed in the cell by the potential at its atoms. A site has spin only where a moment is given. Nothing has spin–orbit coupling.", "check_against_measurements": "Eight partition energies, of B, P and As between Si or Ge and SiGe and of Be and Zn at junctions on GaAs and InP, were compared with values worked out from measured concentrations, after scaling to the measured alloy where that differed. r²SCAN had the preferred side right in all eight and missed them by 0.05 eV (root mean square), and HSE06 by 0.07 eV, against 0.12 eV for guessing no preference. Arsenic was tested only against Ge, and the values on Si are means over two ordered alloys, of which that with 25% Ge gave P no preference. No measurement tested the segregation energies to the interface itself, the shifts, the offsets, any interstitial, any other dopant or host, or any other sort of junction.", "numerical_checks": "In 13 cases at such junctions, r²SCAN single points in VASP came within 0.02 eV of our DFT code's for one segregation energy each and any shift, and a finer k-mesh moved those by up to 0.02 eV. A longer search found no lower site for that energy. In eight more, with Li, Na, Cu, Br, Tl, Pb, Sc and Cd, r²SCAN in VASP came within 0.03 eV.", "limits": "This is one ordered interface at 0 K, with one dopant atom in each cell. It has no steps, dislocations, vacancies, clusters or second phases, which can dominate a real sample, and nothing tests whether so much of the dopant would dissolve.", "interface": "Calculated figures here are r²SCAN's, unless another method is named. The cell is a coherent (111) superlattice of 28 Å of Si and 30 Å of Ge, in the diamond structure, at r²SCAN's lattice constant of Si (a = 5.444 Å). The Ge is compressed by 4.1% in the plane. The interfaces lie between bilayers. In r²SCAN the clean cell has a gap of only 0.11 eV on a k-mesh through Γ, so a small shift of the bands can move charge between the layers. The atoms and the period were relaxed in r²SCAN from the ideal lattice's sites. No intermixed or stepped interface was tried, and there are no dislocations.", "definitions": "The segregation energy is that of the cell with Sb on the lowest site found at the interface, less that with it on the lowest found in one side's interior, both in place of Ge or Si. It is negative where the dopant prefers the interface, which reaches from about 4.5 Å under the boundary to 3.3 Å over it. The boundary is the height at which Si, below, meets Ge. The energies in sites count from that lowest site at the interface. Every cell is neutral and has one dopant, so in an interior too the dopants form a sheet. Its carriers can pass to the other side, 1 to 2 nm away, so that reference isn't a bulk crystal's at a set Fermi level. The shift is the rise that the dopant gives to the bands of Ge against those of Si, from the electrostatic potential at each side's deep atoms, followed along its slope to the boundary. Only one of the cell's two interfaces is doped. An offset is the edge of Ge less that of Si. Sb was also tried as an interstitial, with DFT only where the potential put that near the lowest. Sites that replace different atoms are compared at the chemical potentials that the crystals Si and Ge set.", "warnings": ["There is no value at a lower density, so how far the results are from a lone dopant's is untested."], "dopant_density_in_1e14_per_cm2": 1.95, "segregation_energy_eV": {"from the interior of Si": {"r2SCAN": 0.03, "HSE06": 0.03}, "from the interior of Ge": {"r2SCAN": -0.24, "HSE06": -0.24}}, "band_offset_shift_eV": {"r2SCAN": null, "HSE06": null}, "lowest_site_at_the_interface": {"relaxed_in": "r2SCAN", "place": "the third atomic layer of Si", "sort": "in place of Si", "height_over_the_boundary_A": -4.3, "neighbours": "4 Si at 2.55 to 2.58 Å", "replaces_atom": 61}, "partition_energy_eV": {"inside Ge less inside Si": {"r2SCAN": 0.27, "HSE06": 0.27}}, "band_offsets_eV": {"r2SCAN": {"clean": {"valence": 0.84, "conduction": 0.27}}, "HSE06": {"clean": {"valence": 0.95, "conduction": 0.35}}}, "sites": [{"relaxed_in": "r2SCAN", "place": "the interior of Si", "sort": "in place of Si", "height_over_the_boundary_A": -14.6, "neighbours": "4 Si at 2.55 to 2.57 Å", "replaces_atom": 33, "counts_as_the_interface": false, "energy_eV": {"r2SCAN": -0.03, "HSE06": -0.03}}, {"relaxed_in": "r2SCAN", "place": "the sixth atomic layer of Si", "sort": "in place of Si", "height_over_the_boundary_A": -8.3, "neighbours": "4 Si at 2.55 to 2.58 Å", "replaces_atom": 49, "counts_as_the_interface": false, "energy_eV": {"r2SCAN": -0.02}}, {"relaxed_in": "r2SCAN", "place": "the third atomic layer of Si", "sort": "in place of Si", "height_over_the_boundary_A": -4.3, "neighbours": "4 Si at 2.55 to 2.58 Å", "replaces_atom": 61, "counts_as_the_interface": true, "energy_eV": {"r2SCAN": 0.0, "HSE06": 0.0}, "band_offset_shift_eV": {"r2SCAN": null, "HSE06": null}}, {"relaxed_in": "r2SCAN", "place": "the second atomic layer of Si", "sort": "in place of Si", "height_over_the_boundary_A": -2.0, "neighbours": "4 Si at 2.56 to 2.58 Å", "replaces_atom": 65, "counts_as_the_interface": true, "energy_eV": {"r2SCAN": 0.05}, "band_offset_shift_eV": {"r2SCAN": null}}, {"relaxed_in": "r2SCAN", "place": "the first atomic layer of Si", "sort": "in place of Si", "height_over_the_boundary_A": -1.1, "neighbours": "3 Si at 2.55 to 2.56 Å and 1 Ge at 2.63 Å", "replaces_atom": 69, "counts_as_the_interface": true, "energy_eV": {"r2SCAN": 0.03, "HSE06": 0.02}, "band_offset_shift_eV": {"r2SCAN": null, "HSE06": null}}, {"relaxed_in": "r2SCAN", "place": "the second atomic layer of Ge", "sort": "in place of Ge", "height_over_the_boundary_A": 2.2, "neighbours": "4 Ge at 2.57 to 2.64 Å", "replaces_atom": 77, "counts_as_the_interface": true, "energy_eV": {"r2SCAN": 0.14}, "band_offset_shift_eV": {"r2SCAN": null}}, {"relaxed_in": "r2SCAN", "place": "the interior of Ge", "sort": "in place of Ge", "height_over_the_boundary_A": 14.4, "neighbours": "4 Ge at 2.57 to 2.64 Å", "replaces_atom": 105, "counts_as_the_interface": false, "energy_eV": {"r2SCAN": 0.24, "HSE06": 0.24}}], "change_in_an_electrons_potential_energy": {"about": "In r²SCAN, with the dopant on that lowest site: the median over the other atoms in slices of 4 Å, against the deep atoms of Si.", "height_over_the_boundary_A": [-27, -22, -17, -14, -10, -6, -2, 2, 6, 10, 14, 18, 22, 26, 29], "eV": [0.04, 0.06, 0.06, 0.04, -0.04, -0.27, -0.27, -0.18, -0.12, -0.07, -0.04, -0.02, 0.0, 0.02, 0.03]}, "why_null": ["For r²SCAN's shift, HSE06's shift and a shift in sites: the doped cell has a partly filled band or bent bands, so that the shift depends on where it's read."], "structures": {"about": "Cartesian positions in Å, both relaxed in r²SCAN. The doped one has the lowest site at the interface, and began from PET-MAD's relaxed structure. Atoms count from 1.", "cell": [[7.6995, 0.0, 0.0], [-3.8497, 6.668, 0.0], [0.0, 0.0, 58.1917]], "boundary_z": 27.82, "clean": ["Si 0.001 -0.001 0.702", "Si -1.924 3.333 0.703", "Si 3.851 0.000 0.702", "Si 1.926 3.333 0.702", "Si 0.001 2.222 1.483", "Si -1.924 5.556 1.483", "Si 3.851 2.222 1.483", "Si 1.926 5.556 1.483", "Si 0.001 2.222 3.841", "Si -1.924 5.556 3.841", "Si 3.850 2.222 3.841", "Si 1.925 5.556 3.841", "Si 1.926 1.111 4.627", "Si 0.001 4.445 4.627", "Si 5.775 1.111 4.627", "Si 3.850 4.445 4.627", "Si 1.925 1.111 6.984", "Si 0.000 4.445 6.984", "Si 5.774 1.111 6.983", "Si 3.850 4.445 6.983", "Si 0.000 0.000 7.769", "Si -1.925 3.334 7.769", "Si 3.850 0.000 7.769", "Si 1.925 3.334 7.769", "Si -0.001 0.000 10.125", "Si -1.926 3.334 10.125", "Si 3.849 0.000 10.125", "Si 1.924 3.334 10.125", "Si 0.000 2.223 10.910", "Si -1.925 5.557 10.911", "Si 3.849 2.223 10.911", "Si 1.924 5.557 10.911", "Si -0.001 2.223 13.267", "Si -1.926 5.557 13.267", "Si 3.848 2.223 13.267", "Si 1.924 5.557 13.267", "Si 1.924 1.112 14.052", "Si -0.001 4.446 14.052", "Si 5.774 1.112 14.052", "Si 3.849 4.446 14.052", "Si 1.923 1.112 16.409", "Si -0.002 4.446 16.409", "Si 5.773 1.112 16.409", "Si 3.848 4.446 16.409", "Si -0.001 0.001 17.194", "Si -1.926 3.335 17.194", "Si 3.848 0.001 17.194", "Si 1.923 3.335 17.194", "Si -0.002 0.001 19.551", "Si -1.927 3.335 19.551", "Si 3.848 0.001 19.551", "Si 1.923 3.335 19.551", "Si -0.002 2.224 20.336", "Si -1.927 5.558 20.336", "Si 3.848 2.224 20.336", "Si 1.923 5.558 20.336", "Si -0.003 2.224 22.693", "Si -1.928 5.558 22.693", "Si 3.847 2.224 22.693", "Si 1.922 5.558 22.693", "Si 1.922 1.113 23.478", "Si -0.002 4.447 23.478", "Si 5.772 1.113 23.478", "Si 3.847 4.447 23.478", "Si 1.922 1.113 25.837", "Si -0.003 4.447 25.837", "Si 5.772 1.113 25.837", "Si 3.847 4.447 25.837", "Si -0.003 0.001 26.617", "Si -1.927 3.335 26.617", "Si 3.847 0.002 26.617", "Si 1.922 3.335 26.617", "Ge -0.003 0.001 29.015", "Ge -1.927 3.336 29.015", "Ge 3.847 0.002 29.015", "Ge 1.922 3.335 29.015", "Ge -0.002 2.224 29.899", "Ge -1.927 5.558 29.899", "Ge 3.847 2.224 29.899", "Ge 1.922 5.558 29.899", "Ge -0.003 2.223 32.340", "Ge -1.928 5.557 32.340", "Ge 3.847 2.224 32.340", "Ge 1.922 5.558 32.340", "Ge 1.923 1.112 33.221", "Ge -0.002 4.446 33.221", "Ge 5.772 1.112 33.221", "Ge 3.847 4.446 33.221", "Ge 1.923 1.112 35.664", "Ge -0.002 4.446 35.665", "Ge 5.772 1.112 35.664", "Ge 3.847 4.446 35.664", "Ge -0.002 0.001 36.546", "Ge -1.927 3.335 36.546", "Ge 3.848 0.001 36.546", "Ge 1.923 3.334 36.546", "Ge -0.002 0.001 38.989", "Ge -1.926 3.334 38.990", "Ge 3.848 0.000 38.990", "Ge 1.924 3.334 38.990", "Ge -0.001 2.223 39.871", "Ge -1.926 5.557 39.871", "Ge 3.849 2.223 39.871", "Ge 1.924 5.557 39.871", "Ge -0.001 2.222 42.315", "Ge -1.926 5.557 42.315", "Ge 3.849 2.223 42.315", "Ge 1.924 5.556 42.315", "Ge 1.925 1.111 43.196", "Ge -0.001 4.445 43.196", "Ge 5.774 1.111 43.196", "Ge 3.849 4.445 43.196", "Ge 1.925 1.111 45.640", "Ge 0.000 4.445 45.640", "Ge 5.775 1.111 45.640", "Ge 3.850 4.445 45.640", "Ge 0.000 -0.001 46.521", "Ge -1.925 3.333 46.522", "Ge 3.850 -0.001 46.521", "Ge 1.925 3.334 46.522", "Ge 0.001 -0.001 48.965", "Ge -1.924 3.333 48.965", "Ge 3.850 -0.001 48.965", "Ge 1.925 3.333 48.965", "Ge 0.001 2.222 49.847", "Ge -1.924 5.556 49.847", "Ge 3.851 2.221 49.847", "Ge 1.926 5.556 49.847", "Ge 0.001 2.222 52.290", "Ge -1.924 5.556 52.290", "Ge 3.850 2.222 52.290", "Ge 1.926 5.556 52.290", "Ge 1.926 1.110 53.171", "Ge 0.001 4.444 53.171", "Ge 5.776 1.111 53.171", "Ge 3.851 4.444 53.171", "Ge 1.926 1.111 55.612", "Ge 0.001 4.445 55.612", "Ge 5.775 1.111 55.612", "Ge 3.851 4.445 55.612", "Ge 0.001 -0.001 56.497", "Ge -1.924 3.333 56.497", "Ge 3.851 -0.001 56.497", "Ge 1.926 3.333 56.497"], "doped": ["Si 0.015 -0.012 0.694", "Si -1.909 3.322 0.693", "Si 3.865 -0.012 0.694", "Si 1.940 3.322 0.694", "Si 0.016 2.211 1.470", "Si -1.909 5.544 1.471", "Si 3.866 2.211 1.471", "Si 1.941 5.545 1.471", "Si 0.014 2.212 3.826", "Si -1.911 5.545 3.826", "Si 3.864 2.212 3.826", "Si 1.939 5.546 3.827", "Si 1.939 1.100 4.607", "Si 0.014 4.434 4.608", "Si 5.789 1.100 4.608", "Si 3.864 4.434 4.608", "Si 1.938 1.101 6.960", "Si 0.013 4.435 6.962", "Si 5.788 1.102 6.962", "Si 3.863 4.436 6.962", "Si 0.014 -0.009 7.742", "Si -1.912 3.324 7.745", "Si 3.863 -0.010 7.742", "Si 1.938 3.323 7.743", "Si 0.013 -0.009 10.096", "Si -1.913 3.325 10.100", "Si 3.861 -0.009 10.096", "Si 1.937 3.324 10.096", "Si 0.013 2.213 10.880", "Si -1.912 5.548 10.880", "Si 3.862 2.213 10.880", "Si 1.938 5.547 10.872", "Si 0.012 2.213 13.235", "Si -1.913 5.549 13.234", "Si 3.860 2.212 13.234", "Si 1.937 5.547 13.223", "Si 1.937 1.101 14.020", "Si 0.015 4.437 14.009", "Si 5.787 1.098 14.009", "Si 3.860 4.437 14.008", "Si 1.936 1.101 16.377", "Si 0.018 4.438 16.361", "Si 5.786 1.096 16.361", "Si 3.858 4.439 16.361", "Si 0.010 -0.012 17.154", "Si -1.910 3.323 17.113", "Si 3.864 -0.011 17.153", "Si 1.940 3.326 17.153", "Si 0.006 -0.016 19.511", "Si -1.912 3.321 19.458", "Si 3.864 -0.014 19.513", "Si 1.938 3.328 19.510", "Si 0.004 2.215 20.258", "Si -1.912 5.528 20.261", "Si 3.876 2.217 20.260", "Si 1.937 5.544 20.303", "Si -0.131 2.292 22.597", "Si -1.915 5.366 22.599", "Si 4.021 2.305 22.597", "Si 1.934 5.545 22.663", "Sb 1.951 1.095 23.477", "Si 0.033 4.436 23.491", "Si 5.794 1.078 23.492", "Si 3.844 4.444 23.495", "Si 1.941 1.095 26.054", "Si 0.013 4.427 25.851", "Si 5.789 1.100 25.853", "Si 3.867 4.427 25.853", "Si -0.012 -0.033 26.671", "Si -1.908 3.318 26.640", "Si 3.897 -0.035 26.675", "Si 1.941 3.349 26.673", "Ge 0.009 -0.025 29.066", "Ge -1.904 3.315 29.040", "Ge 3.880 -0.026 29.068", "Ge 1.945 3.325 29.066", "Ge 0.018 2.205 29.934", "Ge -1.905 5.535 29.933", "Ge 3.874 2.205 29.931", "Ge 1.946 5.535 29.973", "Ge 0.019 2.205 32.374", "Ge -1.906 5.537 32.375", "Ge 3.872 2.206 32.372", "Ge 1.944 5.539 32.403", "Ge 1.946 1.094 33.250", "Ge 0.015 4.425 33.263", "Ge 5.795 1.098 33.262", "Ge 3.874 4.424 33.263", "Ge 1.945 1.094 35.693", "Ge 0.017 4.426 35.703", "Ge 5.795 1.097 35.702", "Ge 3.872 4.426 35.702", "Ge 0.022 -0.017 36.576", "Ge -1.905 3.316 36.587", "Ge 3.870 -0.017 36.576", "Ge 1.946 3.315 36.576", "Ge 0.020 -0.017 39.018", "Ge -1.906 3.317 39.026", "Ge 3.869 -0.017 39.018", "Ge 1.944 3.316 39.018", "Ge 0.021 2.205 39.899", "Ge -1.905 5.541 39.899", "Ge 3.869 2.204 39.899", "Ge 1.945 5.539 39.895", "Ge 0.019 2.206 42.340", "Ge -1.906 5.541 42.340", "Ge 3.868 2.206 42.340", "Ge 1.944 5.540 42.337", "Ge 1.944 1.095 43.220", "Ge 0.020 4.429 43.217", "Ge 5.794 1.094 43.217", "Ge 3.869 4.429 43.217", "Ge 1.943 1.096 45.660", "Ge 0.019 4.430 45.658", "Ge 5.793 1.096 45.658", "Ge 3.868 4.430 45.658", "Ge 0.018 -0.016 46.537", "Ge -1.906 3.318 46.536", "Ge 3.869 -0.016 46.537", "Ge 1.944 3.319 46.537", "Ge 0.018 -0.015 48.977", "Ge -1.907 3.319 48.977", "Ge 3.868 -0.015 48.977", "Ge 1.943 3.319 48.977", "Ge 0.018 2.208 49.855", "Ge -1.907 5.541 49.855", "Ge 3.868 2.208 49.855", "Ge 1.943 5.542 49.856", "Ge 0.017 2.208 52.295", "Ge -1.908 5.542 52.295", "Ge 3.867 2.208 52.295", "Ge 1.942 5.542 52.296", "Ge 1.942 1.097 53.172", "Ge 0.018 4.431 53.173", "Ge 5.792 1.097 53.173", "Ge 3.867 4.431 53.172", "Ge 1.941 1.098 55.610", "Ge 0.016 4.432 55.610", "Ge 5.791 1.098 55.610", "Ge 3.866 4.432 55.610", "Ge 0.016 -0.013 56.491", "Ge -1.908 3.320 56.491", "Ge 3.866 -0.014 56.491", "Ge 1.942 3.320 56.491"]}, "run_times": ["r²SCAN relaxation in our DFT code, 21 runs (144 atoms): 101 to 322 s each on 16 vCPUs (AMD EPYC).", "search of the dopant's sites with the learned potential PET-MAD (144 atoms): 336 s on 16 vCPUs (AMD EPYC).", "r²SCAN single point in our DFT code, 19 runs (2 to 144 atoms): 4 to 244 s each on 16 vCPUs (AMD EPYC).", "r²SCAN single point in our DFT code, 8 runs (144 atoms): 230 to 306 s each on 32 vCPUs (AMD EPYC).", "HSE06 single point in our DFT code, 2 runs (144 atoms): 297 to 477 s each on 60 vCPUs (Intel Xeon).", "HSE06 single point in our DFT code, 3 runs (144 atoms): 207 to 258 s each on 32 vCPUs (AMD EPYC).", "HSE06 single point in our DFT code, 7 runs (2 to 144 atoms): 5 to 326 s each on 16 vCPUs (AMD EPYC).", "r²SCAN band edges of a bulk crystal in our DFT code, 4 runs (2 atoms): 3 to 5 s each on 16 vCPUs (AMD EPYC).", "HSE06 band edges of a bulk crystal in our DFT code, 2 runs (2 atoms): 6 to 8 s each on 16 vCPUs (AMD EPYC)."]}